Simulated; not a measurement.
{"what": "The passage of one Sc atom through monolayer 1T-TiS₂ with two S vacancies, one in each face and as close as they can be.", "series": ["Metals through monolayer 1T-TiS₂ with two S vacancies, one in each face and as close as they can be (the metal changes)", "Sc through openings in monolayer 1T-TiS₂ (the opening changes)", "Sc through sheets with two chalcogen vacancies, one in each face and as close as they can be (the sheet changes)"], "method": "Plane-wave PAW DFT in our DFT code, with a smooth cutoff about 360 eV, Gaussian smearing of 0.05 eV, a dipole correction and a search for lower electronic states at each minimum and top. Structures, and every value that names no other method, are from r²SCAN+rVV10 on a shifted 2×2 k-mesh, at its own lattice constant. The values of HSE06+rVV10, rev-vdW-DF2, RPBE are single points at those structures, and not their own minima or saddles. HSE06's rVV10 has our DFT code's own fitted damping. RPBE has no dispersion. Each value under energies includes the change that r²SCAN+rVV10 gave on a shifted 4×4 k-mesh. The periodic cell is neutral, with one guest, and the sheet free-standing, with no substrate, metal film or field. Energies are static, with no zero-point or thermal terms, and with collinear spin and no spin–orbit coupling.", "search": "The learned potential PET-MAD-S 1.6 proposed the structures: it dropped the atom on up to ten spots of each face (or of one, where they're alike) and put it at 16 random places in the sheet, all within 3.2 Å of the defect's middle, and relaxed 14 ways through, of which 3 had their minima relaxed in DFT. The minima and tops given here were then relaxed in r²SCAN+rVV10, with every atom free and the cell fixed, the tops by a climbing elastic band. The atom was also dropped into the widest channel in r²SCAN+rVV10 itself. The path is the lowest over all those hops, which may be joined through copies by symmetry. Hops that looked far lower than the highest weren't climbed. No search was made for a path on which one of the sheet's atoms goes on in the guest's place, so a lower route may exist.", "lab_check": "The barriers are unchecked, as we found no measured one for a metal's passage through a known opening. Against related measurements, mostly on supported sheets or bulk crystals, r²SCAN+rVV10 missed two of our marks. Taking a top under the free atom's energy plus 0.3 eV as passable, it gave 4 of 5 reported outcomes (3 of them inferred with DFT's help), but not the only one that was blocked, Au at bilayer silica. For K on graphene it gave a binding 46% (0.46 eV) stronger, and a height just over 7% lower, than those on graphite, against marks of 25% and 7%. It met our marks on 6 bond lengths in graphene's holes (1.2% off on average; 4 are EXAFS fits of N-doped carbon powders) and on adatoms' sites and magnetism (5 of 6 right, but not Co's site).", "known_errors": "The search can miss a lower path or minimum. A second one, with other random starts and twice the effort, moved 5 of 58 random cases' barriers by over 0.1 eV: one down by 0.4 eV (53%), and four up by 8 to 14%. Another learned potential led DFT to a barrier over 0.1 eV lower in 2 of 27 (by 4 to 5%), and to such a deeper minimum in 1 of 28 (by 7% of its binding). Cells about twice as large moved 10 barriers by 0.05 eV on average (1.5% of their mean, but 45% of the smallest), and their binding energies by up to 7%, though the cases that depend most on the k-mesh weren't among them. In 4 cases VASP, on the same structures, differed by up to 0.02 eV in the barrier (at most 8%) and up to 0.13 eV in the binding energy (29% of that one).", "definitions": "A minimum counts if the guest has pulled none of the sheet's atoms from its place and lies within 4.0 Å of the defect's axis, or else only where no other was found. A landing is the lowest such one that an atom dropped from that side relaxed into, which can lie within the sheet, or at which the proposed paths stopped at over 1.9 Å from the middle on that side, if the way from there has the same top. A barrier is the path's top over that landing, so it leaves out the energy to get away again afterwards. The binding energy is the free atom's and the empty sheet's, less that of the deepest minimum that counts, which needn't lie on the path. A height is over the sheet's middle plane, as that lies about the atom. The solid metal is hcp Sc.", "empty_sheet": {"cell": "Ti16S30", "unstrained_lattice_constant_A": 3.411, "faces_are_alike": true, "widest_straight_channel_radius_to_the_nuclei_A": 2.22, "cell_moment_muB": {"r²SCAN+rVV10": 4.0, "HSE06+rVV10": 4.0, "rev-vdW-DF2": 3.29, "RPBE": 3.78}, "work_function_of_the_upper_face_eV": 5.61, "about": "This is the lowest form that was found from starts near the plain cut. One whose atoms have hopped to other sites could be lower.", "largest_move_as_the_opening_relaxed_A": 0.51}, "free_atom_moment_muB": {"r²SCAN+rVV10": 1.0, "HSE06+rVV10": 1.0, "rev-vdW-DF2": 1.0, "RPBE": 1.0}, "outcome": "In r²SCAN+rVV10 the cell's moment is 3 μB at the upper landing and 5 at the top, so the barrier assumes that the spin changes freely on the way. In its deepest minimum the guest has taken the site of one Ti, which it has pushed 3.1 Å away. That minimum still counts, as that atom keeps at least half of its bonds.", "energies": {"barrier_from_above_eV": {"r²SCAN+rVV10": 0.93, "HSE06+rVV10": 0.79, "rev-vdW-DF2": 0.91, "RPBE": 1.07}, "binding_energy_eV": {"r²SCAN+rVV10": 5.69, "HSE06+rVV10": 5.46, "rev-vdW-DF2": 5.6, "RPBE": 5.06}, "top_over_the_free_atom_eV": {"r²SCAN+rVV10": -4.42, "HSE06+rVV10": -4.25, "rev-vdW-DF2": -4.44, "RPBE": -3.7}, "top_over_the_deepest_minimum_eV": {"r²SCAN+rVV10": 1.27, "HSE06+rVV10": 1.21, "rev-vdW-DF2": 1.17, "RPBE": 1.37}, "deepest_minimum_over_the_solid_metal_eV": {"r²SCAN+rVV10": -1.5}, "top_over_the_solid_metal_eV": {"r²SCAN+rVV10": -0.23}, "deepest_minimum_over_an_adatom_on_the_perfect_sheet_eV": {"r²SCAN+rVV10": 0.48, "HSE06+rVV10": 0.02, "rev-vdW-DF2": 0.5, "RPBE": 0.49}, "top_over_an_adatom_on_the_perfect_sheet_eV": {"r²SCAN+rVV10": 1.75, "HSE06+rVV10": 1.22, "rev-vdW-DF2": 1.67, "RPBE": 1.85}}, "agreement": {"barrier_from_above": "The 4 functionals span 0.28 eV (30% of r²SCAN+rVV10's value), and agree on the sign.", "binding_energy": "The 4 functionals span 0.63 eV (11% of r²SCAN+rVV10's value), and agree on the sign.", "top_over_the_free_atom": "The 4 functionals span 0.74 eV (17% of r²SCAN+rVV10's value), and agree on the sign."}, "rates": {"about": "log₁₀ of the passages a second of an atom at the upper landing, by Arrhenius's law with an assumed, and not calculated, attempt frequency of 10¹³ per second. It leaves out getting away on the far side, and the atom's leaving by easier ways.", "at_100_C": {"r²SCAN+rVV10": 0.4, "HSE06+rVV10": 2.3, "rev-vdW-DF2": 0.7, "RPBE": -1.5, "spread_in_decades": 3.8}, "at_400_C": {"r²SCAN+rVV10": 6.0, "HSE06+rVV10": 7.1, "rev-vdW-DF2": 6.2, "RPBE": 5.0, "spread_in_decades": 2.1}}, "landing_from_above": {"height_A": 2.21, "nearest_neighbours_A": {"S": [2.43, 2.46, 2.58], "Ti": [2.98, 2.98]}, "guest_hirshfeld_moment_muB": 0.49, "guest_bader_charge_e": 1.52, "sheet_bonds_opened": ["S–Ti from 2.51 to 4.20 Å"], "sheet_bonds_made": ["S–Ti from 4.42 to 2.51 Å"], "largest_move_of_a_sheet_atom_A": 1.86, "cell_moment_muB": {"r²SCAN+rVV10": 3.0, "HSE06+rVV10": 3.0, "rev-vdW-DF2": 2.47, "RPBE": 2.89}, "work_function_of_the_upper_face_eV": 4.86}, "deepest_minimum": {"height_A": 0.19, "nearest_neighbours_A": {"S": [2.4, 2.47, 2.5, 2.5, 2.67], "Ti": [3.13, 3.35, 3.38]}, "guest_hirshfeld_moment_muB": 0.03, "guest_bader_charge_e": 1.77, "sheet_bonds_opened": ["S–Ti from 2.23 to 3.83 Å", "S–Ti from 2.30 to 5.21 Å", "S–Ti from 2.51 to 3.83 Å"], "sheet_bonds_made": ["S–Ti from 3.79 to 2.24 Å"], "largest_move_of_a_sheet_atom_A": 3.07, "cell_moment_muB": {"r²SCAN+rVV10": 1.0, "HSE06+rVV10": 1.0, "rev-vdW-DF2": 1.28, "RPBE": 1.13}, "work_function_of_the_upper_face_eV": 4.69}, "top_of_the_path": {"height_A": -0.95, "nearest_neighbours_A": {"S": [2.43, 2.45, 2.47, 2.52], "Ti": [2.74, 3.01, 3.08]}, "guest_hirshfeld_moment_muB": 0.11, "guest_bader_charge_e": 1.67, "sheet_bonds_opened": ["S–Ti from 2.30 to 3.97 Å", "S–Ti from 2.51 to 4.10 Å"], "sheet_bonds_made": ["S–Ti from 4.40 to 2.66 Å", "S–Ti from 3.79 to 2.38 Å"], "largest_move_of_a_sheet_atom_A": 1.48, "cell_moment_muB": {"r²SCAN+rVV10": 5.0, "HSE06+rVV10": 5.0, "rev-vdW-DF2": 3.72, "RPBE": 4.55}, "work_function_of_the_upper_face_eV": 5.53, "energy_of_bending_the_sheet_alone_eV": 2.81}, "path": {"about": "From above to below, in r²SCAN+rVV10, without the finer mesh. Energies count from the landing from above, and the images' include the smearing's entropy.", "steps": [{"minimum_eV": 0.0, "height_A": 2.21, "nearest_neighbours_A": {"S": [2.43, 2.46, 2.58], "Ti": [2.98, 2.98]}}, {"hop": "climbed", "top_eV": 0.54, "images_height_A": [2.21, 1.65, 1.53, 1.5, 1.58, 1.57, 1.6, 1.48], "images_eV": [0.0, 0.15, 0.53, 0.54, 0.19, 0.19, 0.2, -0.08], "images_cell_moment_muB": [3.0, 5.0, 5.0, 5.0, 5.0, 5.0, 5.0, 5.0]}, {"minimum_eV": -0.08, "height_A": 1.48, "nearest_neighbours_A": {"S": [2.35, 2.48, 2.52, 2.56], "Ti": [3.23, 3.41]}}, {"hop": "climbed", "top_eV": 0.36, "images_height_A": [1.48, 1.51, 1.5, 1.44, 1.0], "images_eV": [-0.08, 0.14, 0.36, 0.35, 0.2], "images_cell_moment_muB": [5.0, 5.0, 5.0, 5.0, 5.0]}, {"minimum_eV": 0.19, "height_A": 1.0, "nearest_neighbours_A": {"S": [2.36, 2.51, 2.51, 2.63, 2.67], "Ti": [2.85, 3.12, 3.41]}}, {"hop": "climbed", "top_eV": 0.93, "images_height_A": [1.0, 1.0, 0.97, 0.69, -0.13, -0.95, -1.29, -1.47, -1.61], "images_eV": [0.2, 0.43, 0.13, 0.01, 0.56, 0.93, 0.71, 0.41, 0.05], "images_cell_moment_muB": [5.0, 5.0, 3.0, 3.0, 3.0, 5.0, 5.0, 5.0, 3.0], "its_dips_relaxed": [{"minimum_eV": -0.03, "height_A": 0.78, "nearest_neighbours_A": {"S": [2.39, 2.46, 2.52, 2.57, 2.68], "Ti": [2.88, 3.17, 3.42]}}]}, {"minimum_eV": 0.05, "height_A": -1.61, "nearest_neighbours_A": {"S": [2.39, 2.39, 2.42, 2.75], "Ti": [2.93, 2.94, 3.23]}}, {"hop": "climbed", "top_eV": 0.27, "images_height_A": [-1.61, -1.6, -1.65, -2.0, -2.21], "images_eV": [0.05, 0.28, 0.18, 0.16, 0.0], "images_cell_moment_muB": [3.0, 3.0, 3.0, 3.0, 3.0]}, {"minimum_eV": 0.0, "height_A": -2.21, "nearest_neighbours_A": {"S": [2.43, 2.46, 2.58], "Ti": [2.98, 2.98]}}], "crosses_this_far_from_the_axis_A": 1.7, "higher_paths_tops_eV": [0.96, 1.01]}, "structures": {"about": "Cartesian positions in Å, from r²SCAN+rVV10, of the guest and of 24 of the sheet's atoms about its way.", "cell": [[13.645, 0.0, 0.0], [-6.822, 11.817, 0.0], [0.0, 0.0, 17.0]], "empty": ["Ti -1.10 1.92 0.00", "S -0.89 3.58 1.48", "S -2.65 2.56 -1.48", "Ti 2.64 -4.57 0.00", "Ti 1.10 -1.92 0.00", "S 2.65 -2.56 1.48", "S 0.89 -3.58 -1.48", "Ti 2.85 1.65 -0.14", "S 4.23 0.52 1.38", "S 2.38 -0.47 -1.25", "S 2.57 3.41 1.38", "S 0.79 2.30 -1.25", "Ti 4.32 -1.47 -0.01", "S 4.27 -3.44 -1.43", "S -2.58 -5.40 1.44", "S -4.38 -2.52 1.50", "Ti -4.32 1.47 0.01", "S -2.38 0.47 1.25", "S -4.23 -0.52 -1.38", "Ti -0.89 -4.48 0.01", "S 0.85 -5.42 1.43", "Ti -2.85 -1.65 0.14", "S -0.79 -2.30 1.25", "S -2.57 -3.41 -1.38"], "landing_from_above": ["Sc 1.81 -0.19 1.81", "Ti -1.15 1.69 0.21", "S -0.86 3.46 1.57", "S -2.66 2.43 -1.25", "Ti 2.54 -4.58 -0.07", "Ti 1.37 -1.75 -0.69", "S 2.51 -2.45 1.24", "S 0.84 -3.74 -1.63", "Ti 2.71 1.53 -0.45", "S 4.13 0.45 1.28", "S 2.81 -0.47 -1.85", "S 2.48 3.18 1.32", "S 0.65 2.27 -1.29", "Ti 4.44 -1.54 -0.17", "S 4.33 -3.56 -1.46", "S -2.51 -5.48 1.42", "S -4.35 -2.51 1.64", "Ti -4.44 1.53 0.26", "S -2.71 0.60 1.71", "S -4.24 -0.47 -1.20", "Ti -0.85 -4.79 -0.14", "S 0.80 -5.37 1.40", "Ti -2.88 -1.35 0.36", "S -0.34 -0.67 0.48", "S -2.41 -3.23 -1.04"], "deepest_minimum": ["Sc -0.94 1.46 0.19", "Ti -2.65 2.58 2.57", "S -0.74 3.48 1.65", "S -2.62 2.38 -1.26", "Ti 2.66 -4.64 -0.15", "Ti 1.36 -1.81 -0.62", "S 2.54 -2.50 1.14", "S 0.91 -3.70 -1.74", "Ti 2.87 1.59 -0.34", "S 4.18 0.45 1.24", "S 2.77 -0.46 -1.74", "S 2.63 3.30 1.30", "S 0.83 2.30 -1.30", "Ti 4.44 -1.52 -0.16", "S 4.37 -3.57 -1.52", "S -2.45 -5.44 1.32", "S -4.36 -2.57 1.57", "Ti -4.32 1.51 0.23", "S -2.78 0.42 1.83", "S -4.26 -0.47 -1.27", "Ti -0.83 -4.76 -0.29", "S 0.81 -5.35 1.26", "Ti -2.90 -1.45 0.23", "S -0.50 -1.00 0.35", "S -2.49 -3.28 -1.22"], "top_of_the_path": ["Sc -0.69 -1.72 -0.87", "Ti -0.82 1.87 -0.42", "S -0.79 3.43 1.19", "S -2.59 2.51 -1.65", "Ti 2.55 -4.59 0.06", "Ti 2.31 -1.96 -0.85", "S 2.52 -2.44 1.33", "S 0.78 -3.60 -1.47", "Ti 2.68 1.84 -0.31", "S 4.02 0.59 1.23", "S 1.04 0.01 -0.82", "S 2.50 3.44 1.25", "S 0.92 2.77 -1.76", "Ti 4.63 -1.52 0.45", "S 4.24 -3.27 -1.30", "S -2.63 -5.52 1.51", "S -4.55 -2.69 1.82", "Ti -4.27 1.43 -0.05", "S -2.10 0.43 0.96", "S -4.22 -0.65 -1.22", "Ti -0.90 -4.60 0.20", "S 0.88 -5.49 1.50", "Ti -3.02 -1.70 0.58", "S -0.91 -2.50 1.42", "S -2.60 -3.33 -1.18"]}, "run_times": ["relaxation with r²SCAN+rVV10 in our DFT code (3 atoms): 6 s on 8 vCPUs (AMD EPYC).", "starting structures, relaxed by the learned potential PET-MAD-S 1.6 (46 atoms): 52 s on 4 vCPUs (AMD EPYC).", "r²SCAN+rVV10 relaxations in our DFT code, with searches for lower electronic states, 33 runs (46 to 47 atoms): 158 to 2,089 s each on 16 vCPUs (AMD EPYC, AMD EPYC 9755, Intel Xeon).", "a search for resting places and paths, by the learned potential PET-MAD-S 1.6 (47 atoms): 522 s on 8 vCPUs (Intel Xeon).", "r²SCAN+rVV10 climbing elastic band in our DFT code, with a search for lower electronic states at its top, 12 runs (47 atoms): 592 to 6,597 s each on 16 vCPUs (AMD EPYC, Intel Xeon).", "single points in our DFT code, with searches for lower electronic states, by r²SCAN+rVV10, rev-vdW-DF2, RPBE, 5 runs (1 to 47 atoms): 71 to 970 s each on 16 vCPUs (AMD EPYC, AMD EPYC 9755, Intel Xeon).", "HSE06+rVV10 single point in our DFT code, started from r²SCAN+rVV10's, with searches for lower electronic states, 4 runs (1 to 47 atoms): 14 to 83 s each on one H100.", "single points in our DFT code, with searches for lower electronic states, by r²SCAN+rVV10 (46 atoms): 405 s on 16 vCPUs (AMD EPYC 9755).", "HSE06+rVV10 single point in our DFT code, started from r²SCAN+rVV10's, with searches for lower electronic states (46 atoms): 56 s on one H200.", "r²SCAN+rVV10 relaxation of the solid metal in our DFT code (2 atoms): 19 s on 8 vCPUs (AMD EPYC)."]}